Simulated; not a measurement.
{"series": "A radical breaks one of a surface atom's bonds (the etchant: X; the surface: Ge(111), with one H on each top Ge atom; the site: 1; the bond: to *Ge (a back bond); the atom's end groups: X₂; the atom's bonds to the solid: 2; the atom that the radical attacks: the reacting one; the earlier steps: 1 × HX)", "what_changes": "the halogen X", "about": "These values are gathered from the members' own records, and the series may have further members that aren't given here. A pair of members is compared in the methods that have both. The methods disagree on it if two put it in opposite orders, each by more than any stated margin, and it's otherwise too close to tell if one is within that margin. Signs are counted likewise. A percentage is null where the mean size is within the margin. Agreement between methods doesn't show that they're right.", "quantities": [{"quantity": "the barrier from the lowest earlier minimum on the surface to the saddle, in eV", "methods_and_checks": [{"for": ["F", "Cl", "Br"], "about": "Plane-wave PAW DFT on slabs in the DFT code, with no zero-point terms. A learned potential proposed the structures, r²SCAN+rVV10 converged them, and any other method is a single point on those. For five abstractions of H from silanes and germane by H or Br atoms in the gas, whose measured activation energies are 0.03 to 0.22 eV, r²SCAN+rVV10 and HSE06-D3(BJ) gave no barrier, and CCSD(T) on r²SCAN+rVV10's paths was 67% too low, so all missed our mark. The highest step of one atom's removal didn't predict the measured activation energies of eight whole etches of Si and SiO₂, and missed our mark. Three of those, all by halogens or their atoms, had a stage for which no path to a stable product was found, and the other five were off by 0.8 eV on average (about 80%). RPBE has no dispersion term, so can put a state that dispersion binds, as it does a large adsorbed molecule, far too high. The methods' agreement is therefore also counted without it."}, {"for": ["I"], "about": "Plane-wave PAW DFT on slabs in the DFT code, with no zero-point terms. A learned potential proposed the structures, r²SCAN+rVV10 converged them, and any other method is a single point on those. For five abstractions of H from silanes and germane by H or Br atoms in the gas, whose measured activation energies are 0.03 to 0.22 eV, r²SCAN+rVV10 and HSE06-D3(BJ) gave no barrier, and CCSD(T) on r²SCAN+rVV10's paths was 67% too low, so all missed our mark. The highest step of one atom's removal didn't predict the measured activation energies of eight whole etches of Si and SiO₂, and missed our mark. Three of those, all by halogens or their atoms, had a stage for which no path to a stable product was found, and the other five were off by 0.8 eV on average (about 80%). RPBE has no dispersion term, so can put a state that dispersion binds, as it does a large adsorbed molecule, far too high. The methods' agreement is therefore also counted without it. A value “on a cluster” is a hybrid's on the slab, corrected to the named method on a cluster that is cut from it, and so isn't independent of that hybrid's."}], "members": [{"member": "F", "note": "No saddle was found, and the barrier is unknown. One of its states has partly filled levels, and so no true spin state."}, {"member": "Cl", "note": "Its own record lists a doubt. One of its states has partly filled levels, and so no true spin state. Its saddle comes after the etchant has bound, which it did with no barrier. Its path was found by leading the etchant in along one line, and a free one may react elsewhere first.", "r²SCAN+rVV10": 0.02, "HSE06-D3(BJ)": -0.04, "rev-vdW-DF2": -0.01, "RPBE": -0.08}, {"member": "Br", "note": "A path with no barrier was found. One of its states has partly filled levels, and so no true spin state. Its path was found by leading the etchant in along one line, and a free one may react elsewhere first."}, {"member": "I", "note": "Its own record lists a doubt. One of its states has partly filled levels, and so no true spin state.", "r²SCAN+rVV10": 0.39, "HSE06-D3(BJ)": 0.54, "rev-vdW-DF2": 0.18, "RPBE": 0.37}], "agreement": {"margin": 0.03, "all methods but RPBE": {"on_each_member's_sign": {"agree": 1, "disagree": 0, "too_close_to_tell": 1}, "on_each_pair's_order": {"agree": 1, "disagree": 0}}, "all methods": {"on_each_member's_sign": {"agree": 1, "disagree": 0, "too_close_to_tell": 1}, "on_each_pair's_order": {"agree": 1, "disagree": 0}}, "HSE06-D3(BJ) against r²SCAN+rVV10": {"on_each_member's_sign": {"agree": 1, "disagree": 0, "too_close_to_tell": 1}, "on_each_pair's_order": {"agree": 1, "disagree": 0}, "mean_difference": 0.045, "mean_absolute_difference_as_percent_of_the_mean_size": 51.2, "mean_absolute_difference_in_changes_between_members_as_percent_of_their_mean_size": 56.8}, "rev-vdW-DF2 against r²SCAN+rVV10": {"on_each_member's_sign": {"agree": 1, "disagree": 0, "too_close_to_tell": 1}, "on_each_pair's_order": {"agree": 1, "disagree": 0}, "mean_difference": -0.12, "mean_absolute_difference_as_percent_of_the_mean_size": 58.5, "mean_absolute_difference_in_changes_between_members_as_percent_of_their_mean_size": 48.6}, "RPBE against r²SCAN+rVV10": {"on_each_member's_sign": {"agree": 1, "disagree": 0, "too_close_to_tell": 1}, "on_each_pair's_order": {"agree": 1, "disagree": 0}, "mean_difference": -0.06, "mean_absolute_difference_as_percent_of_the_mean_size": 29.3, "mean_absolute_difference_in_changes_between_members_as_percent_of_their_mean_size": 21.6}}}, {"quantity": "the largest rise on the whole way from the reactants to the products, any desorption included, in eV", "methods_and_checks": [{"for": ["F", "Cl", "Br"], "about": "Plane-wave PAW DFT on slabs in the DFT code, with no zero-point terms. A learned potential proposed the structures, r²SCAN+rVV10 converged them, and any other method is a single point on those. For five abstractions of H from silanes and germane by H or Br atoms in the gas, whose measured activation energies are 0.03 to 0.22 eV, r²SCAN+rVV10 and HSE06-D3(BJ) gave no barrier, and CCSD(T) on r²SCAN+rVV10's paths was 67% too low, so all missed our mark. The highest step of one atom's removal didn't predict the measured activation energies of eight whole etches of Si and SiO₂, and missed our mark. Three of those, all by halogens or their atoms, had a stage for which no path to a stable product was found, and the other five were off by 0.8 eV on average (about 80%). RPBE has no dispersion term, so can put a state that dispersion binds, as it does a large adsorbed molecule, far too high. The methods' agreement is therefore also counted without it."}, {"for": ["I"], "about": "Plane-wave PAW DFT on slabs in the DFT code, with no zero-point terms. A learned potential proposed the structures, r²SCAN+rVV10 converged them, and any other method is a single point on those. For five abstractions of H from silanes and germane by H or Br atoms in the gas, whose measured activation energies are 0.03 to 0.22 eV, r²SCAN+rVV10 and HSE06-D3(BJ) gave no barrier, and CCSD(T) on r²SCAN+rVV10's paths was 67% too low, so all missed our mark. The highest step of one atom's removal didn't predict the measured activation energies of eight whole etches of Si and SiO₂, and missed our mark. Three of those, all by halogens or their atoms, had a stage for which no path to a stable product was found, and the other five were off by 0.8 eV on average (about 80%). RPBE has no dispersion term, so can put a state that dispersion binds, as it does a large adsorbed molecule, far too high. The methods' agreement is therefore also counted without it. A value “on a cluster” is a hybrid's on the slab, corrected to the named method on a cluster that is cut from it, and so isn't independent of that hybrid's."}], "members": [{"member": "F", "note": "No saddle was found, and the barrier is unknown. One of its states has partly filled levels, and so no true spin state."}, {"member": "Cl", "note": "Its own record lists a doubt. One of its states has partly filled levels, and so no true spin state. Its saddle comes after the etchant has bound, which it did with no barrier. Its path was found by leading the etchant in along one line, and a free one may react elsewhere first.", "r²SCAN+rVV10": 0.02, "HSE06-D3(BJ)": 0.0, "rev-vdW-DF2": 0.0, "RPBE": 0.0}, {"member": "Br", "note": "No saddle was found. Its own record lists a doubt. One of its states has partly filled levels, and so no true spin state. Its path was found by leading the etchant in along one line, and a free one may react elsewhere first.", "r²SCAN+rVV10": 0.0}, {"member": "I", "note": "Its own record lists a doubt. One of its states has partly filled levels, and so no true spin state.", "r²SCAN+rVV10": 0.39, "HSE06-D3(BJ)": 0.54, "rev-vdW-DF2": 0.18, "RPBE": 0.37}], "agreement": {"margin": 0.03, "all methods but RPBE": {"on_each_member's_sign": {"agree": 1, "disagree": 0, "too_close_to_tell": 1}, "on_each_pair's_order": {"agree": 1, "disagree": 0}}, "all methods": {"on_each_member's_sign": {"agree": 1, "disagree": 0, "too_close_to_tell": 1}, "on_each_pair's_order": {"agree": 1, "disagree": 0}}, "HSE06-D3(BJ) against r²SCAN+rVV10": {"on_each_member's_sign": {"agree": 1, "disagree": 0, "too_close_to_tell": 1}, "on_each_pair's_order": {"agree": 1, "disagree": 0}, "mean_difference": 0.065, "mean_absolute_difference_as_percent_of_the_mean_size": 41.5, "mean_absolute_difference_in_changes_between_members_as_percent_of_their_mean_size": 45.9}, "rev-vdW-DF2 against r²SCAN+rVV10": {"on_each_member's_sign": {"agree": 1, "disagree": 0, "too_close_to_tell": 1}, "on_each_pair's_order": {"agree": 1, "disagree": 0}, "mean_difference": -0.115, "mean_absolute_difference_as_percent_of_the_mean_size": 56.1, "mean_absolute_difference_in_changes_between_members_as_percent_of_their_mean_size": 51.4}, "RPBE against r²SCAN+rVV10": {"on_each_member's_sign": {"agree": 1, "disagree": 0, "too_close_to_tell": 1}, "on_each_pair's_order": {"agree": 1, "disagree": 0}, "mean_difference": -0.02, "mean_absolute_difference_as_percent_of_the_mean_size": 9.8, "mean_absolute_difference_in_changes_between_members_as_percent_of_their_mean_size": 0.0}}}, {"quantity": "the saddle's energy from the gas, in eV", "methods_and_checks": [{"for": ["F", "Cl", "Br"], "about": "Plane-wave PAW DFT on slabs in the DFT code, with no zero-point terms. A learned potential proposed the structures, r²SCAN+rVV10 converged them, and any other method is a single point on those. For five abstractions of H from silanes and germane by H or Br atoms in the gas, whose measured activation energies are 0.03 to 0.22 eV, r²SCAN+rVV10 and HSE06-D3(BJ) gave no barrier, and CCSD(T) on r²SCAN+rVV10's paths was 67% too low, so all missed our mark. The highest step of one atom's removal didn't predict the measured activation energies of eight whole etches of Si and SiO₂, and missed our mark. Three of those, all by halogens or their atoms, had a stage for which no path to a stable product was found, and the other five were off by 0.8 eV on average (about 80%). RPBE has no dispersion term, so can put a state that dispersion binds, as it does a large adsorbed molecule, far too high. The methods' agreement is therefore also counted without it."}, {"for": ["I"], "about": "Plane-wave PAW DFT on slabs in the DFT code, with no zero-point terms. A learned potential proposed the structures, r²SCAN+rVV10 converged them, and any other method is a single point on those. For five abstractions of H from silanes and germane by H or Br atoms in the gas, whose measured activation energies are 0.03 to 0.22 eV, r²SCAN+rVV10 and HSE06-D3(BJ) gave no barrier, and CCSD(T) on r²SCAN+rVV10's paths was 67% too low, so all missed our mark. The highest step of one atom's removal didn't predict the measured activation energies of eight whole etches of Si and SiO₂, and missed our mark. Three of those, all by halogens or their atoms, had a stage for which no path to a stable product was found, and the other five were off by 0.8 eV on average (about 80%). RPBE has no dispersion term, so can put a state that dispersion binds, as it does a large adsorbed molecule, far too high. The methods' agreement is therefore also counted without it. A value “on a cluster” is a hybrid's on the slab, corrected to the named method on a cluster that is cut from it, and so isn't independent of that hybrid's."}], "members": [{"member": "F", "note": "No saddle was found, and the barrier is unknown. One of its states has partly filled levels, and so no true spin state."}, {"member": "Cl", "note": "Its own record lists a doubt. One of its states has partly filled levels, and so no true spin state. Its saddle comes after the etchant has bound, which it did with no barrier. Its path was found by leading the etchant in along one line, and a free one may react elsewhere first.", "r²SCAN+rVV10": -1.67, "HSE06-D3(BJ)": -1.43, "rev-vdW-DF2": -1.95, "RPBE": -1.48}, {"member": "Br", "note": "A path with no barrier was found. One of its states has partly filled levels, and so no true spin state. Its path was found by leading the etchant in along one line, and a free one may react elsewhere first."}, {"member": "I", "note": "Its own record lists a doubt. One of its states has partly filled levels, and so no true spin state.", "r²SCAN+rVV10": -0.3, "HSE06-D3(BJ)": -0.21, "rev-vdW-DF2": -0.56, "RPBE": 0.06}], "agreement": {"margin": 0.03, "all methods but RPBE": {"on_each_member's_sign": {"agree": 2, "disagree": 0}, "on_each_pair's_order": {"agree": 1, "disagree": 0}}, "all methods": {"on_each_member's_sign": {"agree": 1, "disagree": 1}, "on_each_pair's_order": {"agree": 1, "disagree": 0}}, "HSE06-D3(BJ) against r²SCAN+rVV10": {"on_each_member's_sign": {"agree": 2, "disagree": 0}, "on_each_pair's_order": {"agree": 1, "disagree": 0}, "mean_difference": 0.165, "mean_absolute_difference_as_percent_of_the_mean_size": 16.8, "mean_absolute_difference_in_changes_between_members_as_percent_of_their_mean_size": 10.9}, "rev-vdW-DF2 against r²SCAN+rVV10": {"on_each_member's_sign": {"agree": 2, "disagree": 0}, "on_each_pair's_order": {"agree": 1, "disagree": 0}, "mean_difference": -0.27, "mean_absolute_difference_as_percent_of_the_mean_size": 27.4, "mean_absolute_difference_in_changes_between_members_as_percent_of_their_mean_size": 1.5}, "RPBE against r²SCAN+rVV10": {"on_each_member's_sign": {"agree": 1, "disagree": 1}, "on_each_pair's_order": {"agree": 1, "disagree": 0}, "mean_difference": 0.275, "mean_absolute_difference_as_percent_of_the_mean_size": 27.9, "mean_absolute_difference_in_changes_between_members_as_percent_of_their_mean_size": 12.4}}}, {"quantity": "the reaction energy, in eV", "methods_and_checks": [{"for": ["F", "Cl", "Br"], "about": "Plane-wave PAW DFT on slabs in the DFT code, with no zero-point terms. A learned potential proposed the structures, r²SCAN+rVV10 converged them, and any other method is a single point on those. For five abstractions of H from silanes and germane by H or Br atoms in the gas, whose measured activation energies are 0.03 to 0.22 eV, r²SCAN+rVV10 and HSE06-D3(BJ) gave no barrier, and CCSD(T) on r²SCAN+rVV10's paths was 67% too low, so all missed our mark. The highest step of one atom's removal didn't predict the measured activation energies of eight whole etches of Si and SiO₂, and missed our mark. Three of those, all by halogens or their atoms, had a stage for which no path to a stable product was found, and the other five were off by 0.8 eV on average (about 80%). RPBE has no dispersion term, so can put a state that dispersion binds, as it does a large adsorbed molecule, far too high. The methods' agreement is therefore also counted without it."}, {"for": ["I"], "about": "Plane-wave PAW DFT on slabs in the DFT code, with no zero-point terms. A learned potential proposed the structures, r²SCAN+rVV10 converged them, and any other method is a single point on those. For five abstractions of H from silanes and germane by H or Br atoms in the gas, whose measured activation energies are 0.03 to 0.22 eV, r²SCAN+rVV10 and HSE06-D3(BJ) gave no barrier, and CCSD(T) on r²SCAN+rVV10's paths was 67% too low, so all missed our mark. The highest step of one atom's removal didn't predict the measured activation energies of eight whole etches of Si and SiO₂, and missed our mark. Three of those, all by halogens or their atoms, had a stage for which no path to a stable product was found, and the other five were off by 0.8 eV on average (about 80%). RPBE has no dispersion term, so can put a state that dispersion binds, as it does a large adsorbed molecule, far too high. The methods' agreement is therefore also counted without it. A value “on a cluster” is a hybrid's on the slab, corrected to the named method on a cluster that is cut from it, and so isn't independent of that hybrid's."}], "members": [{"member": "F", "note": "Its own record lists a doubt. One of its states has partly filled levels, and so no true spin state. It's to the lowest product found.", "r²SCAN+rVV10": -3.26, "HSE06-D3(BJ)": -2.95, "rev-vdW-DF2": -3.64, "RPBE": -3.26}, {"member": "Cl", "note": "Its own record lists a doubt. One of its states has partly filled levels, and so no true spin state.", "r²SCAN+rVV10": -1.73, "HSE06-D3(BJ)": -1.54, "rev-vdW-DF2": -2.02, "RPBE": -1.68}, {"member": "Br", "note": "Its own record lists a doubt. One of its states has partly filled levels, and so no true spin state.", "r²SCAN+rVV10": -1.26, "HSE06-D3(BJ)": -1.08, "rev-vdW-DF2": -1.56, "RPBE": -1.21}, {"member": "I", "note": "Its own record lists a doubt. One of its states has partly filled levels, and so no true spin state. It's to the lowest product found, which is at another bond or site than the path. The path's own is -0.62 eV in r²SCAN+rVV10.", "r²SCAN+rVV10": -0.71, "HSE06-D3(BJ)": -0.7, "rev-vdW-DF2": -0.94, "RPBE": -0.6, "ωB97M-V on a cluster": -0.49}], "agreement": {"margin": 0.03, "all methods but RPBE and ωB97M-V on a cluster": {"on_each_member's_sign": {"agree": 4, "disagree": 0}, "on_each_pair's_order": {"agree": 6, "disagree": 0}}, "all methods": {"on_each_member's_sign": {"agree": 4, "disagree": 0}, "on_each_pair's_order": {"agree": 6, "disagree": 0}}, "HSE06-D3(BJ) against r²SCAN+rVV10": {"on_each_member's_sign": {"agree": 4, "disagree": 0}, "on_each_pair's_order": {"agree": 6, "disagree": 0}, "mean_difference": 0.172, "mean_absolute_difference_as_percent_of_the_mean_size": 9.9, "mean_absolute_difference_in_changes_between_members_as_percent_of_their_mean_size": 11.2}, "rev-vdW-DF2 against r²SCAN+rVV10": {"on_each_member's_sign": {"agree": 4, "disagree": 0}, "on_each_pair's_order": {"agree": 6, "disagree": 0}, "mean_difference": -0.3, "mean_absolute_difference_as_percent_of_the_mean_size": 17.2, "mean_absolute_difference_in_changes_between_members_as_percent_of_their_mean_size": 5.7}, "RPBE against r²SCAN+rVV10": {"on_each_member's_sign": {"agree": 4, "disagree": 0}, "on_each_pair's_order": {"agree": 6, "disagree": 0}, "mean_difference": 0.0525, "mean_absolute_difference_as_percent_of_the_mean_size": 3.0, "mean_absolute_difference_in_changes_between_members_as_percent_of_their_mean_size": 4.1}}}]}